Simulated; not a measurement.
{"subject": "Segregation of Sb in place of Si to the coincidence interface of Si-terminated CoSi2(111) with N-terminated wurtzite AlN(000-1)", "series": ["Guests in place of Si at the coincidence interface of Si-terminated CoSi2(111) with N-terminated wurtzite AlN(000-1), in which the guest changes", "Sb in place of Si at the interfaces of CoSi2 (fluorite), in which the other material or the faces that meet changes"], "method": "Plane-wave PAW r²SCAN, at a cutoff of 510 eV, with no spin–orbit coupling, zero-point energy or entropy. The periodic cell has 212 sites and one guest for every 1.10 nm² of the interface, 11.3 Å from its images. Its size is fixed, and its second interface, whose atoms are held, is 12.4 Å away across the CoSi2. The learned potential PET-MAD proposed forms at the interface from 94 starts. r²SCAN relaxed 7 of those forms, mostly the likeliest to be lowest. The perfect crystal, in a cell of 96 sites, was searched likewise. Throughout, the perfect crystal included, the guest replaces one Si atom. It may prefer another sort of site, which isn't compared here. A guest beside a vacancy wasn't tried, and a large one may lie lower there. Nor was it tried on the sites of the AlN or inside that, where it may lie lower. Relaxations ran to 0.015 eV/Å, looser than the program's default, on 4 k-points with a Gaussian smearing of 0.25 eV. Each energy is a single point on 25 k-points, at a smearing of 0.15 eV, with a search for lower electronic states, extrapolated to no smearing. In those the program solves a few k-points and interpolates to the rest, which isn't its default, and the search's trials take a coarser mesh. The other cells' meshes are about as dense. The other methods are such single points on r²SCAN's lowest structures, scaled to their own volume of CoSi2: PBEsol (480 eV, lengths × 0.9993) and RPBE (480 eV, lengths × 1.0144). Neighbours are an element's atoms up to 1.25 times as far as its nearest. A segregation energy is a form's energy less that of the guest's lowest form in the perfect crystal, so a negative one means that the interface binds it. Whether the guest would dissolve or precipitate isn't tested.", "known_errors": "In our tests on 6 cases at interfaces, twice the area moved the lowest segregation energy by 0.04 eV on average (8% of the mean size, and at most 0.11 eV), and the change in the work of separation by 0.07 eV on average (8% of the mean size, and at most 0.18 eV). Harder searches on other potentials found a form over 0.05 eV lower, in the bulk or at the interface, in none of 20 random cases, and on the faces in 4 of 20. None of those tests had a compound wire or SiO2. ", "lab_check": "Too few measurements could be compared to pass or fail our segregation energies at interfaces. Against the only one, a loosely measured enthalpy at Al's interface with Al₂O₃, r²SCAN bound the guest too weakly, by 57% of the measured size.", "clean_interface": {"method": "r²SCAN", "surface_cells_of_wire_and_partner": [9, 13], "angle_between_their_shortest_lattice_vectors_deg": 13.9, "wire_strain_percent": 0, "partner_principal_strains_percent": [0.7, 0.7], "wire_thickness_A": 12.4, "partner_thickness_A": 10.2, "wire_atoms_in_a_full_layer": 27, "wire_atoms_added_at_the_interface": 0, "wires_outer_layers": [{"atoms": 27, "spacing_from_the_partners_first_layer_A": 2.49}], "pairs_across_the_interface": {"Co-Al": {"shortest_A": 2.85, "within_2.96_A": {"pairs_per_nm2": 0.9, "mean_A": 2.85}}, "Co-N": {"shortest_A": 2.1, "within_2.36_A": {"pairs_per_nm2": 2.7, "mean_A": 2.16}}, "Si-Al": {"shortest_A": 2.71, "within_2.78_A": {"pairs_per_nm2": 5.4, "mean_A": 2.74}}, "Si-N": {"shortest_A": 1.81, "within_2.18_A": {"pairs_per_nm2": 9.1, "mean_A": 1.85}}}, "a_layer_of_the_wire": "It has 3 planes, over which its values are means. The outermost plane is 1.77 Å from the partner's first layer.", "work_of_separation_J_m2": 3.28, "work_of_adhesion_against_a_perfect_face_J_m2": 3.28, "work_of_parting_one_layer_within_the_wire_J_m2": 2.78, "found_by": "learned potentials' searches over translations and the number of the wire's formula units, with the lowest forms relaxed in r²SCAN. The orientation and termination were chosen, and the interface was kept sharp."}, "in_the_perfect_crystal": [{"form": "in place of Si", "r²SCAN": {"site_without_the_guest": {"neighbours": "4 Co at a mean 2.30 Å and 6 Si at a mean 2.66 Å", "Voronoi_volume_A3": 13.5}, "guest_to_neighbours_A": {"Co": [2.4, 2.4, 2.4, 2.4], "Si": [2.75, 2.75, 2.75, 2.75, 2.75, 2.75]}, "guest_Voronoi_volume_A3": 15.0, "largest_move_of_the_host_A": 0.1, "guest_Bader_charge_e": 0.32}}], "at_the_interface": [{"form": "in place of Si, 3.5 Å from the plane (the roomiest site)", "such_places_per_nm2": 0.91, "r²SCAN": {"site_without_the_guest": {"neighbours": "4 Co at a mean 2.38 Å and 5 Si at a mean 2.75 Å", "Voronoi_volume_A3": 15.5}, "guest_to_neighbours_A": {"Co": [2.43, 2.47, 2.48, 2.57], "Si": [2.78, 2.82, 2.93, 2.97, 3.02, 3.25, 3.37, 3.46]}, "guest_Voronoi_volume_A3": 17.2, "largest_move_of_the_host_A": 0.24, "guest_Bader_charge_e": 0.29, "segregation_energy_eV": -1.18}}, {"form": "in place of Si, 2.4 Å from the plane", "such_places_per_nm2": 0.91, "r²SCAN": {"site_without_the_guest": {"neighbours": "4 Co at a mean 2.30 Å and 4 Si at a mean 2.55 Å", "Voronoi_volume_A3": 13.3}, "guest_off_that_site_A": 0.32, "guest_to_neighbours_A": {"Co": [2.47, 2.51, 2.62, 2.63], "Si": [2.55, 2.71, 2.91, 2.97]}, "guest_Voronoi_volume_A3": 17.1, "largest_move_of_the_host_A": 0.79, "guest_Bader_charge_e": 0.2, "segregation_energy_eV": -0.63}}, {"form": "in place of Si, 2.1 Å from the plane", "such_places_per_nm2": 0.91, "r²SCAN": {"site_without_the_guest": {"neighbours": "4 Co at a mean 2.35 Å and 4 Si at a mean 2.58 Å", "Voronoi_volume_A3": 13.3}, "guest_to_neighbours_A": {"Co": [2.35, 2.51, 2.59, 2.66], "Si": [2.53, 2.64, 2.92, 3.07, 3.09]}, "guest_Voronoi_volume_A3": 16.3, "largest_move_of_the_host_A": 0.4, "guest_Bader_charge_e": 0.07, "segregation_energy_eV": -0.45}}, {"form": "in place of Si, 2.4 Å from the plane", "such_places_per_nm2": 0.91, "r²SCAN": {"site_without_the_guest": {"neighbours": "4 Co at a mean 2.40 Å and 6 Si at a mean 2.64 Å", "Voronoi_volume_A3": 13.6}, "guest_to_neighbours_A": {"Co": [2.46, 2.48, 2.49, 2.67], "Si": [2.6, 2.72, 2.79, 2.83, 2.91, 2.99]}, "guest_Voronoi_volume_A3": 16.1, "largest_move_of_the_host_A": 0.42, "guest_Bader_charge_e": 0.22, "segregation_energy_eV": -0.42}}, {"form": "in place of Si, 2.0 Å from the plane", "such_places_per_nm2": 0.91, "r²SCAN": {"site_without_the_guest": {"neighbours": "4 Co at a mean 2.31 Å and 5 Si at a mean 2.55 Å", "Voronoi_volume_A3": 12.7}, "guest_off_that_site_A": 1.02, "guest_to_neighbours_A": {"Co": [2.38, 2.41, 2.79], "Si": [2.52, 2.75, 2.81, 2.99, 3.01], "N": [3.28, 3.63, 3.72]}, "guest_Voronoi_volume_A3": 17.9, "largest_move_of_the_host_A": 1.06, "guest_Bader_charge_e": 0.23, "segregation_energy_eV": -0.42}}, {"form": "in place of Si, 1.0 Å from the plane", "such_places_per_nm2": 0.91, "r²SCAN": {"site_without_the_guest": {"neighbours": "1 N at a mean 1.85 Å, 3 Co at a mean 2.37 Å and 3 Si at a mean 2.59 Å", "Voronoi_volume_A3": 13.2}, "guest_to_neighbours_A": {"N": [2.15], "Co": [2.44, 2.49, 2.52], "Si": [2.72, 2.76, 2.83, 3.28]}, "guest_Voronoi_volume_A3": 15.9, "largest_move_of_the_host_A": 0.49, "guest_Bader_charge_e": 0.59, "segregation_energy_eV": -0.2}}, {"form": "in place of Si, 0.7 Å from the plane (the tightest site)", "such_places_per_nm2": 0.91, "r²SCAN": {"site_without_the_guest": {"neighbours": "1 N at a mean 1.81 Å, 3 Co at a mean 2.27 Å and 3 Si at a mean 2.49 Å", "Voronoi_volume_A3": 11.2}, "guest_off_that_site_A": 0.54, "guest_to_neighbours_A": {"N": [2.28], "Co": [2.31, 2.45, 2.45], "Si": [2.56, 2.75, 3.08], "Al": [3.13, 3.13, 3.56]}, "guest_Voronoi_volume_A3": 15.0, "largest_move_of_the_host_A": 0.63, "guest_Bader_charge_e": 0.31, "segregation_energy_eV": 0.67}}], "lowest_form": {"segregation_energy_eV": {"r²SCAN": -1.18, "PBEsol": -1.16, "RPBE": -1.12}, "agreement": "The methods agree on the sign. In r²SCAN, PBEsol and RPBE the interface binds the guest. They span 0.06 eV, or 5% of the largest."}, "cohesion": {"method": "The cell is parted between its two materials by 13 Å of vacuum, with a dipole correction, and relaxed. The change in the work of separation is the guest's energy on the faces less that in its lowest form at the interface (Rice and Wang's measure), so a positive one strengthens it and a negative one embrittles it. This is ideal brittle parting, with no plasticity, and it matters only as far as the guest gathers there. r²SCAN relaxed 2 of the potential's forms on the faces. The two materials stay joined at the cell's second interface.", "lab_check": "This sort missed its lab check, of the sign of a guest's effect on adhesion. With the guest in the lowest form that counted on either face, r²SCAN (in some cases r²SCAN+rVV10) had the right sign in 12 of 13 cases where it lowers a measured adhesion, and in 6 of 11 where it raises one (3 of 11 before we found values on oxides' faces unsound, and stopped counting them). With the guest kept on the wire's face those were 9 of 13 and 9 of 11. Most of the measurements are loose, and a bare face can be far more reactive than a real one.", "doubts": ["Some of these results are doubtful; see the notes after them."], "with_the_guest_on_the_face_of_the_wire": {"form": "in place of Si, 0.6 Å beyond the outermost plane of the face of CoSi2", "r²SCAN": {"site_without_the_guest": {"neighbours": "3 Co at a mean 2.27 Å and 3 Si at a mean 2.61 Å"}, "guest_off_that_site_A": 0.55, "guest_to_neighbours_A": {"Co": [2.5, 2.51, 2.51], "Si": [2.96, 2.96, 2.96]}, "largest_move_of_the_host_A": 0.08, "guest_Bader_charge_e": 0.25, "change_in_work_function_eV": -0.18, "segregation_energy_eV": -2.45}, "change_in_work_of_separation_eV_per_guest": {"r²SCAN": -1.28, "PBEsol": -1.17, "RPBE": -1.17}, "at_this_coverage": {"r²SCAN": {"J_m2": -0.19, "percent_of_the_clean_work": -5.7}}, "agreement": "The methods agree on the sign. In r²SCAN, PBEsol and RPBE it lowers the work of this parting, which may not be the easiest. They span 0.11 eV, or 9% of the largest."}, "with_the_guest_on_the_face_of_the_other_material": "No form there counted, so there's no value, though that parting may be the easier one.", "notes_on_the_results": {"doubts": ["In r²SCAN, PBEsol and RPBE, on the faces, the cell without the guest is magnetic, and the guest can change its moments.", "The clean CoSi2 parts more easily within itself, so this isn't where the joint would break, and its own atoms may also gain by staying on the other face."]}}, "structure": {"about": "The lowest form at the interface, relaxed in r²SCAN, in Å, from the guest outwards. The interface is normal to z.", "cell": [[11.276, 0.0, 0.0], [-5.638, 9.765, 0.0], [-1.147, 0.171, 22.609]], "atoms": "Sb 0.00 0.00 0.00; Co 1.88 1.08 -1.09; Co -0.08 -2.14 -1.23; Co -2.04 1.09 -0.91; Co -0.57 -0.21 2.50; Si -2.28 0.70 1.42; Si -0.25 -2.61 1.03; Si -0.07 2.15 -1.99; Si 1.86 -1.10 -2.04; Si -2.01 -1.04 -2.00; Si 1.58 0.70 2.76; Si 1.30 -1.67 2.62; Si -0.21 2.30 2.57; Co 1.96 2.51 1.54; Co 3.26 -0.27 1.58; Si 1.80 3.26 -0.62; Si 3.75 -0.04 -0.60; Si 1.80 -3.29 -0.71; Si -1.99 -3.22 -0.73; Co -1.95 3.01 1.44; Si -3.85 -0.21 -0.28; Si -2.09 -2.02 2.63; Si -1.96 3.35 -0.74; Si 1.81 1.07 -3.44; Si -1.95 1.06 -3.43; Si -0.07 -2.15 -3.55; Co 1.69 -3.55 1.52; Si 0.02 4.18 1.03; Co 3.74 -2.20 -1.23; Si 3.60 -2.52 1.03; Co -0.05 4.36 -1.26; Co -2.00 -3.91 1.39; N -1.18 0.15 4.47; Co -3.89 -2.21 -1.25; Si -3.84 -2.56 1.00; Si 3.72 2.14 -2.01; Co -0.08 2.13 -4.25; Co -4.12 -0.70 2.28; Si -0.08 -4.29 -2.11; Co 1.82 -1.08 -4.30; Si -3.80 2.13 -2.04; Co -1.96 -1.07 -4.29; N 1.81 0.89 4.53; N 1.11 -2.05 4.40; Si -3.76 2.15 2.49; Si 4.03 1.75 2.46; Si -0.06 -0.01 -5.08; Al -0.70 -1.54 4.96; Al 0.06 1.33 5.08; N -0.33 3.00 4.29; N -2.09 -2.66 4.33; Si 3.70 -2.17 -3.57; Si 2.13 4.53 2.49; Al 2.40 -0.82 4.99; Si -0.06 4.33 -3.58; Si -3.84 -2.18 -3.56; Si -3.83 4.11 0.84; Si 4.87 -1.38 2.65; Al -2.94 0.60 4.88; Co -5.61 1.06 -1.07; Si -5.75 0.50 1.16; Co -3.82 4.37 -1.46; N -3.52 2.35 4.27; Co 3.69 2.15 -4.25; Si 5.58 -1.09 -2.08; Si 3.73 -4.32 -2.15; Co -3.80 2.12 -4.30; Co -0.07 -4.32 -4.36; N -4.28 -0.55 4.37; N 4.15 -1.34 4.35; Al 2.98 2.29 4.94; Si 1.80 3.22 -5.07; Si 3.51 -4.61 2.42; Si 3.69 0.01 -5.10; Al 1.43 -3.87 4.77; Al -2.10 3.54 4.80; Si 1.81 -3.23 -5.13; Co -5.56 2.72 1.36; Si -1.94 3.23 -5.10; Si -1.94 -3.24 -5.12; Si -3.81 -0.02 -5.13; N 2.55 4.09 4.26; Si 5.55 -3.33 -0.40; Si -5.67 3.30 -0.78; Al -3.90 -2.30 4.87; Al 0.83 4.44 4.91; Si -5.68 1.06 -3.50; Al -1.72 -4.47 4.80; Si -3.80 4.35 -3.70; Si -0.10 2.14 -6.52; Si 1.81 -1.05 -6.56; Si -1.92 -1.10 -6.56; N 3.20 -4.45 4.24; Co 5.69 -3.54 2.21; N 0.08 1.41 6.92; N -0.75 -1.60 6.84; Co 5.57 -1.09 -4.39; Co 3.73 -4.33 -4.44; Al 5.32 0.02 4.93; N 2.29 -0.83 6.85; Al 4.46 -3.13 4.88; N -2.95 0.67 6.80; Co -0.07 0.00 -7.46; Al -1.23 0.15 7.43; Al -5.26 2.95 4.78; Al 1.82 0.92 7.43; Al 0.98 -2.12 7.38; Si 3.67 2.17 -6.53; N 3.08 2.23 6.82; Si -5.69 4.85 2.32; N 1.38 -3.86 6.70; Si -0.05 -4.32 -6.60; Si -3.82 2.13 -6.57; N -2.10 3.63 6.72; Al -0.38 3.16 7.42; N -6.65 1.72 4.25; N -3.84 -2.33 6.79; N 0.90 4.41 6.79; Al -2.10 -2.82 7.37; Si 1.80 1.06 -7.91; Si -0.08 -2.15 -7.94; Si -1.92 1.08 -7.93; Si -5.70 3.23 -5.03; Si 5.58 -3.24 -5.16; Co 1.74 3.20 -7.43; N -1.68 -4.56 6.72; Co 3.69 0.02 -7.45; N 6.13 -3.60 4.33; Co 1.82 -3.17 -7.50; Co -1.96 3.23 -7.44; Co -1.93 -3.25 -7.47; Co -3.76 -0.05 -7.50; Si -7.49 3.70 0.91; Al -3.42 2.41 7.34; N -5.63 4.75 4.18; Al 4.01 -1.33 7.39; Al -4.26 -0.57 7.37; N 5.27 -0.03 6.81; N 4.39 -3.10 6.78; Si 5.59 -1.09 -6.68; Si 3.70 -4.32 -6.70; Al 2.65 3.97 7.39; Si 7.43 -4.34 -2.14; Co -7.60 4.39 -1.26; N -5.17 2.93 6.70; Si 3.67 -2.13 -8.01; Si -0.08 4.29 -8.00; Al 3.10 -4.38 7.32; Si -3.78 -2.17 -8.01; N -1.23 0.16 9.32; Si -7.60 4.35 -3.59; N 1.81 0.91 9.32; N 0.95 -2.11 9.28; Co 7.43 -4.34 -4.43; Si -5.69 1.10 -7.90; Si -3.85 4.34 -7.89; Co -5.71 3.24 -7.29; N -0.36 3.17 9.30; N -2.10 -2.82 9.27; Al -6.46 1.71 7.38; Al 0.07 1.41 9.91; Al -0.79 -1.59 9.90; Al -0.08 0.00 -10.08; N -3.40 2.42 9.25; Al 2.24 -0.86 9.87; N 3.98 -1.33 9.26; Co 5.57 -3.26 -7.89; N -4.27 -0.56 9.27; Al 6.14 -3.58 7.35; Al -5.58 4.69 7.32; Al -2.96 0.67 9.90; N 2.67 3.95 9.28; Al 3.09 2.19 9.86; N 3.11 -4.37 9.21; Al 2.08 -2.35 -10.19; Al 1.40 -3.86 9.84; Al 3.00 0.70 -10.21; Al 0.86 3.03 -10.19; Al -3.18 -0.70 -10.19; Al -1.01 -3.02 -10.22; Al -2.23 2.30 -10.21; Al -2.09 3.66 9.86; Al -3.84 -2.32 9.85; Al 0.93 4.45 9.86; Si 7.43 -4.35 -6.69; N 1.23 1.25 -10.79; N 0.36 -1.77 -10.80; N -1.82 0.51 -10.81; Al -1.65 -4.57 9.85; Al 4.41 -3.10 9.76; N 3.37 -1.05 -10.85; N -6.45 1.68 9.28; N -0.91 3.50 -10.86; N -2.71 -2.46 -10.86; Al -5.13 2.92 9.84; Al -6.01 -0.09 9.85; Al 5.11 -1.59 -10.29; Al 3.83 3.79 -10.30; N 6.16 -3.58 9.23; Al -5.30 1.49 -10.31; N -5.56 4.67 9.23; Si -7.59 4.30 -7.89; N 4.23 2.02 -10.85; N -0.48 -4.74 -10.86; N 2.09 4.32 -10.86; N -3.97 2.72 -10.87; N 2.58 -4.05 -10.87; N -4.91 -0.28 -10.87; Al 4.34 -4.50 -10.28; Al -4.39 4.49 -10.30; N 5.56 -3.27 -11.00; Al 7.24 -3.70 -10.28"}, "run_times": ["relaxations with the learned potential PET-MAD, which propose the guest's sites, 3 runs (96 to 212 atoms): 59 to 1,112 s each on 16 vCPUs (AMD EPYC, Intel Xeon).", "r²SCAN relaxation, 15 runs (96 to 212 atoms): 70 to 1,402 s each on 8 vCPUs (AMD EPYC, Intel Xeon).", "r²SCAN single point, with a search for lower electronic states, in the DFT code, 2 runs (96 atoms): 396 to 477 s each on 8 vCPUs (AMD EPYC).", "PBEsol stresses of the perfect crystal, for its lattice, in the DFT code (3 atoms): 6 s on 16 vCPUs (AMD EPYC).", "PBEsol single point, with a search for lower electronic states, in the DFT code, 2 runs (96 atoms): 275 to 420 s each on 8 vCPUs (AMD EPYC, AMD EPYC 9755).", "RPBE stresses of the perfect crystal, for its lattice, in the DFT code (3 atoms): 6 s on 16 vCPUs (AMD EPYC).", "RPBE single point, with a search for lower electronic states, in the DFT code, 2 runs (96 atoms): 223 to 225 s each on 8 vCPUs (AMD EPYC).", "r²SCAN single point, with a search for lower electronic states, in the DFT code, 4 runs (212 atoms): 1,018 to 4,849 s each on 16 vCPUs (AMD EPYC, Intel Xeon).", "r²SCAN single point, with a search for lower electronic states, in the DFT code, in which at least one calculation stopped for want of memory, 4 runs (212 atoms): 1,028 to 3,750 s each on 16 vCPUs (AMD EPYC, Intel Xeon).", "r²SCAN single point, with a search for lower electronic states, in the DFT code, 2 runs (212 atoms): 890 to 1,413 s each on 32 vCPUs (AMD EPYC, Intel Xeon).", "r²SCAN single point, with a search for lower electronic states, in the DFT code, 4 runs (212 atoms): 81 to 161 s each on one H100.", "PBEsol single point, with a search for lower electronic states, in the DFT code, 3 runs (212 atoms): 30 to 84 s each on one H100.", "PBEsol single point, with a search for lower electronic states, in the DFT code (212 atoms): 445 s on 16 vCPUs (AMD EPYC).", "RPBE single point, with a search for lower electronic states, in the DFT code, 3 runs (212 atoms): 27 to 92 s each on one H100.", "RPBE single point, with a search for lower electronic states, in the DFT code, 2 runs (212 atoms): 35 to 84 s each on one H200.", "r²SCAN relaxation (212 atoms): 1,210 s on 16 vCPUs (AMD EPYC).", "r²SCAN relaxation, 3 runs (212 atoms): 33 to 60 s each on one H100.", "r²SCAN single point, with a search for lower electronic states, in the DFT code (212 atoms): 40 s on one H200.", "PBEsol single point, with a search for lower electronic states, in the DFT code (212 atoms): 91 s on one H200."]}